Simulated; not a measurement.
{"material": "amorphous Al₃₈B₃₇Si₂₅ oxynitride with 32% N", "family": "silicate glasses and oxynitrides", "design": {"base": "Si", "second": "Al", "second_percent": 38, "third": "B", "third_percent": 37, "fourth": null, "fourth_percent": 0, "nitrogen": 32}, "nominal_atomic_percent": {"Al": 15.83, "B": 15.41, "N": 18.67, "O": 39.68, "Si": 10.41}, "method": "The learned potential PET-MAD-S 1.6 cooled 6 melts of about 99 atoms (starting temperature 3700 to 4300 K) at 100 to 120 K/ps, with its pressure corrected to DFT's, to 45% of their starting temperature, and then to 300 K in a few ps. r²SCAN+rVV10 then relaxed each glass's atoms and volume at 0 K. Springs kept the hot anions from pairing. So fast a quench leaves more disorder than a real glass has, and the composition may really crystallise or unmix. VASP then calculated the cells in r²SCAN+rVV10 at one k-point, without spin. A cell counts as relaxed if no force is over 0.15 eV/Å. A learned potential proposes how the ions follow a strain or a field, and directions in which it slides are pinned. That can leave one cell's modulus a fifth too high. The moduli are Voigt's averages, an upper bound. Neighbours are counted within 1.32 times the cation's usual distance to its three nearest anions, and their means are over the cations. The mean bond length averages each kind of bond's median. The formation energy is from the elements' crystals and molecules, whose runs had their own cutoff and k-meshes, with no correction. The electrons' responses are plain r²SCAN's. The spectrum is of independent electrons on a finer mesh, with the empty bands raised by HSE06's shift. Tauc's line is fitted where α is 30,000 to 200,000 per cm, and no gap is given where it ends well below the cells' lowest transitions. The index is at 633 nm, from ε∞ in a finite field, with that spectrum's dispersion.", "check_against_measurements": {"summary": "Against measurements on dense films and bulk glasses of oxides and oxynitrides, this method's mean error, and its root-mean-square error in a change, were: density 1% low and 5% (45 cases); Young's modulus 18% low and 21% (29 cases); index 1% high and 3% (34 cases); dielectric constant κ 3% low and 37% (76 cases); Tauc gap 13% low and 23% (31 cases, and 1 with no value). Over amorphous materials of all sorts, they were 1% high and 2% for 50 bond lengths, and 1% high and 13% for 53 coordination numbers. No formation energy or thermal conductivity was compared.", "properties": {"density": {"bar": "met", "least_change_taken_as_resolved": "12%"}, "Young's modulus": {"bar": "missed, with an error in a change of 21% (23% among films), against a bar of 11% and 64% for predicting no change", "least_change_taken_as_resolved": "26%"}, "refractive index": {"bar": "missed, with an error in a change of 4.1% among films, against a bar of 3.5% and 19% for predicting no change", "least_change_taken_as_resolved": "7%"}, "dielectric constant κ": {"bar": "missed, with an error in a change of 37% (45% among films), against a bar of 15% and 90% for predicting no change", "least_change_taken_as_resolved": "57%"}, "Tauc gap": {"bar": "missed, with an error in a change of 23%, against a bar of 9% and 39% for predicting no change", "least_change_taken_as_resolved": "26%"}, "mean bond length": {"bar": "missed, with an error in a change of 2.7% among films, against a bar of 2% and 22% for predicting no change", "least_change_taken_as_resolved": "4%"}, "mean coordination number": {"bar": "missed, with an error in a change of 13% (15% among films), against a bar of 10% and 69% for predicting no change", "least_change_taken_as_resolved": "17%"}}}, "caution": "Some of these results are doubtful; see the notes after them.", "density_g_per_cm3": {"mean": 2.572, "standard_error": 0.018, "cells": 6}, "youngs_modulus_gpa": {"mean": 121.357, "standard_error": 4.959, "cells": 5}, "refractive_index": {"mean": 1.693, "standard_error": 0.005, "cells": 4}, "static_dielectric_constant": {"mean": 6.146, "standard_error": 0.123, "cells": 4}, "tauc_gap_ev": {"mean": 5.52, "standard_error": 0.105, "cells": 4}, "mean_coordination": {"mean": 3.737, "standard_error": 0.016, "cells": 6}, "mean_bond_length_angstrom": {"mean": 1.662, "standard_error": 0.002, "cells": 6}, "formation_energy_ev_per_atom": {"mean": -2.256, "standard_error": 0.005, "cells": 6}, "reuss_lower_bound_on_youngs_modulus_gpa": 111.083, "neighbours": {"Al": {"N": {"number": 1.383, "median_distance_angstrom": 1.873}, "O": {"number": 2.926, "median_distance_angstrom": 1.806}}, "B": {"N": {"number": 1.385, "median_distance_angstrom": 1.445}, "O": {"number": 1.582, "median_distance_angstrom": 1.376}}, "N": {"Al": {"number": 1.171, "median_distance_angstrom": 1.873}, "B": {"number": 1.135, "median_distance_angstrom": 1.445}, "Si": {"number": 0.883, "median_distance_angstrom": 1.718}}, "O": {"Al": {"number": 1.17, "median_distance_angstrom": 1.806}, "B": {"number": 0.613, "median_distance_angstrom": 1.376}, "Si": {"number": 0.638, "median_distance_angstrom": 1.635}}, "Si": {"N": {"number": 1.581, "median_distance_angstrom": 1.718}, "O": {"number": 2.419, "median_distance_angstrom": 1.635}}}, "spectrum": {"note": "Near and below the gap it includes the defect states that so fast a quench leaves.", "photon_energy_ev": [4.5, 5.0, 5.5, 6.0, 6.5, 7.0, 7.5, 8.0, 8.5], "epsilon_2": [0.002, 0.016, 0.072, 0.115, 0.307, 0.681, 1.081, 1.41, 1.831]}, "notes_on_the_results": {"known_limit": "Over the 6 cells of amorphous Al₃₈B₃₇Si₂₅ oxynitride with 32% N, 5 of the 91 B atoms have only two neighbours. The learned potential's fast quench often leaves such atoms, so boron's coordination here, and the properties that depend on it, needn't be a real glass's.", "remarks": ["Cell 2 gave no elastic constants. They came out unstable, which this method's noise can cause.", "HSE06's highest filled and lowest empty levels at Γ, which may be a defect's, lie 4.50, 4.87, 5.14, 4.81 eV apart in the cells. It puts the six levels on each side of the gap 0.96 eV further apart, on average, than r²SCAN does.", "Tauc's line is fitted to the cells' mean r²SCAN spectrum of independent electrons, raised by that much, where α is 30,000 to 200,000 cm⁻¹. α first reaches 10,000 cm⁻¹ at 5.50 eV and 100,000 cm⁻¹ at 6.90 eV.", "The cells' own indices are 1.695, 1.684, 1.688, 1.706, and those cells' mean density is 2.560 g/cm³."]}, "run_times": ["melt and quench on the learned potential PET-MAD-S 1.6 (with VASP's single points, to correct its pressure), 6 runs (96 to 103 atoms): 3,001 to 18,207 s each on 4 vCPUs (AMD EPYC, Intel Xeon).", "r²SCAN+rVV10 relaxation in VASP, 6 runs (96 to 103 atoms): 155 to 371 s each on 16 vCPUs (AMD EPYC, Intel Xeon).", "r²SCAN response to a field in VASP, 4 runs (96 to 103 atoms): 804 to 1,352 s each on 16 vCPUs (AMD EPYC).", "r²SCAN+rVV10 force constants in VASP, 4 runs (96 to 103 atoms): 439 to 590 s each on 16 vCPUs (AMD EPYC, Intel Xeon).", "r²SCAN+rVV10 elastic constants in VASP, 5 runs (96 to 103 atoms): 489 to 1,345 s each on 16 vCPUs (AMD EPYC, Intel Xeon).", "HSE06 levels in VASP, 4 runs (96 to 103 atoms): 72 to 119 s each on 16 vCPUs (AMD EPYC, Intel Xeon).", "r²SCAN optical spectrum in VASP, 4 runs (96 to 103 atoms): 334 to 413 s each on 16 vCPUs (AMD EPYC, Intel Xeon).", "r²SCAN+rVV10 elastic constants in VASP, with no result: 1,036 s on 16 vCPUs (AMD EPYC)."]}